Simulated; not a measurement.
{"material": "amorphous SiO₂/largely crystalline HfO₂ with an oxide layer of Be, at 10.9×10¹⁴ cations/cm²", "family": "thinner and thicker dipole layers between amorphous silica and largely crystalline hafnia", "design": {"dopant": "Be", "codopant": null, "share": 50, "cations": 12}, "added_cations_1e14_per_cm2": {"Be": 10.88}, "method": "Learned potentials made this structure. NEP89 quenched the two films, and PET-MAD relaxed them, and then, with every mass set to 25 u, melted the middle of the stack at 5000 K, held it at 3200 K for 4.5 ps, cooled it to 1400 K in 9 ps and then to 100 K, and relaxed it. r²SCAN at 500 eV (PAW, Γ point, dipole correction) then relaxed it for up to 12 steps, towards 0.12 eV/Å. Atoms tagged 0 stayed where the potentials put them, and those tagged 2 moved as one body. The undoped stacks' and crystalline oxides' values were calculated beforehand in the DFT code, with the same PAW files. A threshold shift is the vacuum step of a blank, which is the same stack with a layer of HfO₂, less this stack's. The blank's layer has as many cations as this one. What HSE06 adds to the blank is taken from a blank with eight. No cell was tested for whether bonds still join the silica to the hafnia.", "check_against_measurements": "At this dose the method failed its check. With La, Al and Y, mean shifts from the blank were 0.37 V off, where predicting no shift gives 0.29, though the three came out in the measured order. From the stack with no layer, which wasn't the check's zero, they were 0.20 V off. The measured values were interpolated or scaled from other doses, and the other elements and quantities are unchecked at this one. No measured shift was compared for Be.", "limits": "There is no silicon channel, gate metal or fixed charge, and the layer was put at the interface by hand. The potentials have no explicit long-range electrostatics. PET-MAD's energies favour large dipoles more than r²SCAN's do, so it probably exaggerates differences between layers. The slab's free faces can set its gap. The melt's height is fixed by an assumed volume for each oxide, which the added thickness mostly repeats.", "note": "This is one small glass. Its step scatters from glass to glass by 0.6 to 1.2 V, depending on the layer, so only the mean of many is a prediction. A state's shares are as the DFT code divides it among the atoms, and another division would give other shares.", "zero_of_the_shifts": "The blank only adds HfO₂ to HfO₂, which should shift nothing, yet its vacuum step lies 0.41 ± 0.05 V from that of the stack with no layer, for an unknown cause. So the zero of these shifts is unsure by about that much, and those from the blank were mostly more negative than the measured ones. This layer's mean shift is negative from the blank and positive from the stack with no layer, so the calculation doesn't show which way it moves a threshold.", "threshold_shift_of_all_cells_V": {"mean": -0.054, "standard_error": 0.084, "cells": 128, "mean_from_the_stack_with_no_layer": 0.356}, "r2SCAN": {"vacuum_step_hafnia_less_silica_eV": -2.266, "slab_gap_eV": 3.69, "highest_filled_state_shares": {"Si": 0.04, "O": 0.94, "Hf": 0.0, "Be": 0.02}, "lowest_empty_state_shares": {"Si": 0.0, "O": 0.38, "Hf": 0.61, "Be": 0.01}, "threshold_shift_V": 0.837, "largest_force_left_eV_per_angstrom": 0.07, "dopants": {"Be": {"effective_coordination_number": 3.27, "oxygen_bond_angstrom": 1.571, "share_of_its_oxygens_on_Si": 0.52, "share_of_its_oxygens_on_Hf": 0.59}}, "Si_O_Si_bridges": 40, "oxygens_on_one_Si": 16, "O_O_bonds": 0}, "structure_from_the_learned_potentials": {"cell_angstrom": [10.5, 10.5, 28.0], "elements": "Si Si O O O Si O Si Si O O Si O O Si O O O O O O Si O O Si Si Si Si O O O Si O O O O Si O Si O O O O O Si O O O Si O O Si O Si O O Si O O O Si O Si O O O O O Si O Si O O O O Hf O Hf O Hf O O Hf O Hf Hf O O Hf O O O Hf O Hf O Hf O O O Hf O Hf O Hf Hf O Hf O O O O O O O O O O O O Hf O O O O Hf Hf O O Hf O O O Hf Hf Hf O Hf O O Hf O O O O Be Be O O Be Be O O Be O Be O Be O O O O Be Be Be Be O Be", "tags": "011011000100011110110110101111011001110111111100100100111010000011000100212111112222122221121212211111221112212111212121221212121222212221112211111111111111111111111111", "positions_angstrom": [[5.265, 9.789, 6.17], [7.561, 5.771, 9.262], [7.228, 8.858, 11.244], [4.364, 3.748, 6.575], [8.686, 5.196, 10.368], [1.783, 5.134, 13.55], [2.082, 4.79, 7.226], [4.171, 7.804, 8.184], [0.012, 1.104, 6.897], [1.018, 1.332, 12.111], [4.382, 6.175, 7.903], [0.307, 8.926, 5.906], [2.952, 1.602, 7.38], [8.354, 1.846, 12.74], [8.853, 8.849, 11.083], [5.25, 4.106, 12.985], [5.352, 3.279, 15.424], [5.263, 8.869, 7.548], [9.114, 2.574, 10.265], [9.871, 10.123, 11.204], [6.665, 4.502, 8.696], [3.443, 9.665, 10.564], [1.79, 2.917, 9.129], [0.81, 10.486, 6.009], [7.878, 1.968, 11.142], [8.231, 9.89, 6.142], [0.762, 10.24, 12.023], [5.344, 7.406, 14.16], [3.069, 2.869, 11.782], [1.485, 3.515, 13.654], [0.596, 0.721, 8.395], [5.865, 4.534, 14.419], [1.033, 1.973, 17.788], [3.448, 6.298, 5.534], [4.139, 8.991, 5.244], [5.822, 7.176, 12.686], [1.478, 2.858, 12.113], [6.643, 3.01, 10.908], [2.056, 1.378, 8.713], [2.098, 9.441, 11.534], [9.332, 8.151, 9.728], [2.412, 3.366, 16.382], [6.571, 6.701, 10.081], [3.783, 7.972, 14.344], [9.807, 4.038, 10.179], [2.993, 5.338, 12.465], [1.498, 8.148, 5.114], [10.365, 4.466, 8.702], [8.737, 1.3, 14.237], [6.758, 9.815, 5.484], [2.825, 8.132, 7.325], [5.789, 3.511, 9.62], [8.307, 6.558, 7.995], [2.994, 7.885, 5.718], [3.776, 8.298, 9.689], [2.908, 0.43, 9.674], [4.031, 4.19, 11.883], [8.932, 0.849, 6.534], [9.21, 8.01, 12.433], [9.318, 9.075, 5.216], [3.603, 5.219, 6.795], [0.397, 2.699, 6.787], [4.455, 2.186, 7.182], [5.073, 0.924, 6.345], [4.587, 4.346, 10.378], [0.52, 3.894, 11.292], [5.297, 2.321, 8.581], [10.45, 8.149, 7.324], [1.056, 3.74, 7.895], [0.471, 5.959, 13.256], [9.045, 8.014, 8.153], [8.076, 9.159, 7.576], [2.061, 5.766, 22.826], [7.434, 9.946, 17.087], [9.056, 5.766, 22.822], [7.438, 8.402, 18.439], [3.838, 5.344, 17.269], [3.972, 6.959, 18.487], [9.407, 3.911, 16.114], [7.414, 0.838, 18.674], [9.049, 2.956, 22.882], [2.055, 0.515, 22.832], [0.307, 1.807, 22.46], [0.311, 0.554, 20.876], [8.914, 5.962, 15.805], [9.063, 9.645, 21.362], [9.061, 0.517, 22.834], [0.306, 3.28, 21.074], [3.808, 7.055, 22.458], [5.787, 1.696, 17.95], [7.641, 6.801, 17.031], [5.558, 8.205, 22.885], [7.322, 5.498, 18.737], [5.554, 0.515, 22.818], [0.282, 6.725, 18.931], [7.316, 0.548, 20.876], [2.059, 4.393, 21.354], [9.019, 4.487, 19.27], [7.663, 2.069, 15.267], [1.624, 8.296, 15.506], [5.03, 3.55, 17.578], [5.959, 7.136, 18.954], [9.054, 4.391, 21.356], [7.294, 5.802, 20.876], [10.187, 3.588, 17.94], [3.946, 0.541, 18.69], [2.118, 10.197, 19.205], [5.551, 4.395, 21.358], [2.061, 2.958, 22.883], [8.762, 7.13, 19.234], [2.058, 8.208, 22.884], [0.215, 8.553, 18.006], [2.527, 0.12, 14.538], [5.744, 9.899, 19.221], [7.313, 8.526, 21.073], [9.13, 1.799, 18.413], [5.554, 5.763, 22.836], [8.844, 9.832, 19.259], [3.796, 0.546, 20.871], [2.362, 5.697, 15.007], [5.559, 9.637, 21.355], [5.551, 2.956, 22.883], [10.382, 5.85, 17.194], [3.809, 8.522, 21.065], [8.335, 10.176, 14.405], [3.803, 1.806, 22.452], [1.534, 1.53, 15.708], [3.805, 3.27, 21.057], [5.594, 4.502, 19.241], [7.308, 7.055, 22.46], [0.311, 8.526, 21.063], [0.313, 5.803, 20.871], [7.301, 3.276, 21.063], [0.236, 0.126, 18.557], [0.311, 7.059, 22.454], [2.06, 9.644, 21.356], [3.812, 5.799, 20.874], [4.137, 9.704, 15.595], [0.582, 10.397, 16.53], [4.067, 8.537, 17.279], [7.304, 1.809, 22.454], [9.063, 8.206, 22.886], [1.406, 4.29, 18.832], [7.078, 4.073, 17.238], [6.065, 8.548, 15.076], [2.591, 7.25, 14.998], [7.902, 3.53, 15.868], [3.556, 2.537, 18.621], [7.484, 4.683, 14.686], [1.492, 9.482, 14.495], [2.214, 3.111, 18.068], [5.688, 0.432, 15.242], [5.27, 5.949, 14.919], [6.446, 7.48, 11.349], [7.322, 0.617, 10.566], [6.979, 9.863, 15.423], [10.248, 1.617, 14.728], [2.793, 4.825, 16.218], [2.185, 7.167, 19.138], [0.351, 9.583, 13.496], [3.312, 0.631, 16.802], [4.804, 10.034, 11.303], [0.793, 8.868, 16.65], [9.308, 8.968, 13.875], [6.112, 1.865, 15.294], [6.301, 10.103, 10.996], [9.421, 7.524, 14.715], [9.956, 7.017, 13.294]]}, "structure_after_r2SCAN": {"cell_angstrom": [10.5, 10.5, 28.0], "elements": "Si Si O O O Si O Si Si O O Si O O Si O O O O O O Si O O Si Si Si Si O O O Si O O O O Si O Si O O O O O Si O O O Si O O Si O Si O O Si O O O Si O Si O O O O O Si O Si O O O O Hf O Hf O Hf O O Hf O Hf Hf O O Hf O O O Hf O Hf O Hf O O O Hf O Hf O Hf Hf O Hf O O O O O O O O O O O O Hf O O O O Hf Hf O O Hf O O O Hf Hf Hf O Hf O O Hf O O O O Be Be O O Be Be O O Be O Be O Be O O O O Be Be Be Be O Be", "tags": "011011000100011110110110101111011001110111111100100100111010000011000100212111112222122221121212211111221112212111212121221212121222212221112211111111111111111111111111", "positions_angstrom": [[5.265, 9.789, 6.17], [7.531, 5.79, 9.244], [7.164, 8.92, 11.11], [4.364, 3.748, 6.575], [8.652, 5.24, 10.356], [1.679, 5.236, 13.416], [2.082, 4.79, 7.226], [4.171, 7.804, 8.184], [0.012, 1.104, 6.897], [0.972, 1.385, 12.025], [4.382, 6.175, 7.903], [0.307, 8.926, 5.906], [2.952, 1.602, 7.38], [8.272, 1.93, 12.663], [8.787, 8.918, 11.007], [5.148, 4.264, 12.87], [5.246, 3.425, 15.291], [5.263, 8.869, 7.548], [9.038, 2.618, 10.201], [9.796, 10.2, 11.11], [6.665, 4.502, 8.696], [3.399, 9.665, 10.558], [1.788, 2.916, 9.131], [0.81, 10.486, 6.009], [7.797, 2.036, 11.08], [8.231, 9.89, 6.142], [0.688, 10.3, 11.934], [5.246, 7.54, 14.052], [3.021, 2.922, 11.751], [1.43, 3.602, 13.594], [0.596, 0.721, 8.395], [5.757, 4.686, 14.296], [0.9, 2.174, 17.613], [3.448, 6.298, 5.534], [4.139, 8.991, 5.244], [5.772, 7.262, 12.605], [1.428, 2.907, 12.056], [6.566, 3.088, 10.91], [2.056, 1.378, 8.713], [2.015, 9.46, 11.485], [9.333, 8.147, 9.724], [2.356, 3.557, 16.269], [6.513, 6.72, 10.026], [3.686, 8.112, 14.194], [9.751, 4.071, 10.15], [2.868, 5.419, 12.307], [1.498, 8.148, 5.114], [10.365, 4.466, 8.702], [8.64, 1.422, 14.162], [6.758, 9.815, 5.484], [2.825, 8.132, 7.325], [5.742, 3.542, 9.591], [8.307, 6.558, 7.995], [2.994, 7.885, 5.718], [3.758, 8.303, 9.687], [2.911, 0.442, 9.673], [3.937, 4.276, 11.772], [8.932, 0.849, 6.534], [9.102, 8.12, 12.385], [9.318, 9.075, 5.216], [3.603, 5.219, 6.795], [0.397, 2.699, 6.787], [4.455, 2.186, 7.182], [5.073, 0.924, 6.345], [4.497, 4.381, 10.268], [0.451, 3.932, 11.266], [5.297, 2.321, 8.581], [10.45, 8.149, 7.324], [1.056, 3.74, 7.895], [0.359, 6.051, 13.126], [9.045, 8.014, 8.153], [8.076, 9.159, 7.576], [1.885, 5.998, 22.666], [7.293, 10.149, 16.942], [8.881, 5.998, 22.663], [7.272, 8.609, 18.297], [3.689, 5.568, 17.14], [3.811, 7.158, 18.371], [9.286, 4.075, 15.995], [7.27, 1.054, 18.51], [8.874, 3.188, 22.722], [1.88, 0.747, 22.672], [0.132, 2.039, 22.3], [0.136, 0.786, 20.717], [8.772, 6.112, 15.688], [8.887, 9.877, 21.203], [8.886, 0.749, 22.674], [0.131, 3.512, 20.914], [3.633, 7.288, 22.298], [5.645, 1.903, 17.781], [7.516, 6.99, 16.902], [5.382, 8.437, 22.726], [7.158, 5.702, 18.584], [5.378, 0.747, 22.659], [0.105, 6.967, 18.788], [7.14, 0.78, 20.716], [1.884, 4.625, 21.195], [8.858, 4.697, 19.118], [7.561, 2.211, 15.176], [1.551, 8.458, 15.407], [4.869, 3.747, 17.427], [5.797, 7.343, 18.815], [8.878, 4.623, 21.197], [7.119, 6.034, 20.716], [10.06, 3.788, 17.819], [3.798, 0.74, 18.532], [1.949, 10.42, 19.049], [5.376, 4.627, 21.199], [1.885, 3.19, 22.723], [8.592, 7.346, 19.109], [1.883, 8.44, 22.724], [0.024, 8.767, 17.848], [2.42, 0.28, 14.385], [5.59, 10.121, 19.07], [7.137, 8.758, 20.914], [8.999, 2.004, 18.277], [5.378, 5.995, 22.677], [8.674, 10.049, 19.107], [3.621, 0.778, 20.711], [2.256, 5.855, 14.851], [5.384, 9.869, 21.195], [5.375, 3.188, 22.723], [10.234, 6.014, 17.097], [3.634, 8.754, 20.906], [8.237, 10.3, 14.33], [3.628, 2.038, 22.292], [1.462, 1.733, 15.55], [3.63, 3.502, 20.898], [5.426, 4.71, 19.085], [7.132, 7.287, 22.3], [0.136, 8.758, 20.904], [0.137, 6.035, 20.711], [7.125, 3.508, 20.904], [0.082, 0.342, 18.376], [0.136, 7.291, 22.294], [1.884, 9.876, 21.197], [3.637, 6.031, 20.715], [4.018, 9.865, 15.439], [0.521, 10.574, 16.37], [3.934, 8.728, 17.147], [7.128, 2.041, 22.294], [8.888, 8.438, 22.726], [1.296, 4.458, 18.723], [6.937, 4.276, 17.088], [5.96, 8.686, 14.965], [2.485, 7.407, 14.844], [7.787, 3.692, 15.738], [3.418, 2.717, 18.49], [7.376, 4.829, 14.548], [1.37, 9.663, 14.424], [2.085, 3.298, 17.929], [5.576, 0.584, 15.088], [5.155, 6.089, 14.828], [6.385, 7.55, 11.257], [7.214, 0.701, 10.505], [6.851, 10.014, 15.3], [10.146, 1.773, 14.621], [2.676, 5.026, 16.089], [2.011, 7.402, 18.993], [0.24, 9.7, 13.418], [3.208, 0.817, 16.638], [4.747, 10.044, 11.32], [0.702, 9.05, 16.528], [9.208, 9.093, 13.801], [6.006, 2.015, 15.174], [6.225, 10.163, 10.94], [9.36, 7.661, 14.644], [9.874, 7.135, 13.222]]}, "run_times": ["melt and quench of 2 cells with the learned potential PET-MAD, 64 runs (168 atoms): 2,757 to 4,748 s each on 4 vCPUs (AMD EPYC, Intel Xeon).", "r²SCAN relaxation, 128 runs (168 atoms): 110 to 756 s each on 16 vCPUs (AMD EPYC, Intel Xeon).", "HSE06 single point, 4 runs (168 atoms): 396 to 638 s each on 16 vCPUs (AMD EPYC, Intel Xeon)."]}